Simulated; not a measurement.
{"formula": "InGaGeF6", "space_group": "P3m1", "property": "band gap under pressure", "method": {"name": "r²SCAN+rVV10, from cells of slightly less and more volume with the shape and atoms relaxed, at 0 K", "program": "dft", "known_error": "In our tests of r²SCAN on nine mostly stiff crystals without moments, the gap's dE/d ln V was on average 1.0 eV from the measured one and its dE/dP 7 meV per GPa, though a soft crystal's error per GPa can be many times that."}, "notes": ["Its molecules, chains or layers are only weakly bound to one another, so the modulus, and any slope per GPa, is rough.", "The remaining notes are on the crystal's structure and ground state.", "The gap of a halide in r²SCAN+rVV10 is typically 25 to 35% too narrow, by our tests."], "structure": {"cell": {"a": 5.562, "c": 5.482}, "sites": [["In", "1a", 0, 0, 0], ["Ga", "1b", "1/3", "2/3", 0.4904], ["Ge", "1c", "2/3", "1/3", 0.4822], ["F", "3d", 0.1705, 0.8295, 0.3146], ["F", "3d", 0.5025, 0.4975, 0.6935]], "relaxed_in": "r²SCAN+rVV10", "starting_structure": "a calculated one from the Alexandria database"}, "values": {"gap_slope_with_pressure_meV_per_GPa": -487, "gap_slope_with_log_volume_eV": 4.46, "least_direct_gap_slope_with_log_volume_eV": 3.74, "hydrostatic_bulk_modulus_GPa": 9.1}, "ground_state": {"method": "r²SCAN+rVV10", "program": "dft", "energy_above_hull_meV_per_atom": 180, "band_gap_eV": 3.56, "magnetic_order": "none"}, "notes_on_the_results": {"notes": ["With 2% less and more volume (steps of 0.02 in ln V), and the shape and atoms relaxed, the pressure changes by +0.20 and −0.17 GPa, which is a bulk modulus of 9.1 GPa. Each 1% of volume changes a by −0.02% and c by 1.04%.", "The r²SCAN+rVV10 gap changes by −93 meV when squeezed and by +85 meV when stretched, so dE/d ln V is 4.46 eV and dE/dP is −487.2 meV per GPa.", "The least direct gap changes by −78 meV when squeezed and by +72 meV when stretched, so its dE/d ln V is 3.74 eV and its dE/dP is −409.3 meV per GPa.", "The remaining notes are on the crystal's structure and ground state.", "The crystal's relaxation began in space group P3 with 9 atoms in the primitive cell, and ended within 0.03 Å of the higher symmetry of space group P3m1."]}, "run_times": {"this_property": ["r²SCAN+rVV10 relaxation in a fixed cell, 5 runs (9 atoms, 324 k-points): from 13 s (2 steps) to 17 s (5 steps) on 16 vCPUs (Intel Xeon), summing to 76 s.", "r²SCAN+rVV10 single point with band energies, 3 runs (9 atoms, bands at 51 k-points): from 15 s to 16 s (both of those: 80 k-points) on 4 vCPUs (Intel Xeon), summing to 46 s.", "Together these used 23 vCPU-minutes."]}}